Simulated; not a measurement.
{"formula": "In2MoSbO8", "space_group": "Cmmm", "property": "band gap and magnetic moments under pressure", "method": {"name": "r²SCAN+U (U = 2.7 eV on Mo), from cells of slightly less and more volume with the shape and atoms relaxed, at 0 K", "program": "dft", "known_error": "In our tests of r²SCAN on nine mostly stiff crystals without moments, the gap's dE/d ln V was on average 1.0 eV from the measured one and its dE/dP 7 meV per GPa, though a soft crystal's error per GPa can be many times that, and those tests say nothing of a magnet's slopes."}, "notes": ["The slopes leave out spin–orbit coupling, which can change them.", "The remaining notes are on the crystal's structure and ground state.", "The gap in r²SCAN+U may be too narrow, but a U on Mo or W can also open a gap in a crystal that is really a metal.", "r²SCAN+U can choose the wrong magnetic order, or give one to a crystal that really has none.", "A U can give moments to a compound with one d electron that really has none, as it does the metal SrVO₃, and VO₂, whose ions really pair."], "values": {"gap_slope_with_pressure_meV_per_GPa": 6.1, "gap_slope_with_log_volume_eV": -1.17, "least_direct_gap_slope_with_log_volume_eV": -1.11, "log_moment_slope_with_log_volume": 0.43, "hydrostatic_bulk_modulus_GPa": 191}, "structure": {"cell": {"a": 6.654, "b": 6.857, "c": 6.404}, "sites": [["In", "4k", 0, 0, 0.2505], ["Mo", "2b", 0.5, 0, 0], ["Sb", "2c", 0.5, 0, 0.5], ["O", "4g", 0.2155, 0, 0], ["O", "4h", 0.2077, 0, 0.5], ["O", "8n", 0, 0.3176, 0.2501]], "relaxed_in": "r²SCAN+U (U = 2.7 eV on Mo)", "starting_structure": "a calculated one from the Alexandria database"}, "ground_state": {"method": "r²SCAN+U", "program": "dft", "energy_above_hull_meV_per_atom": 6, "band_gap_eV": 2.41, "band_gap_with_spin_orbit_eV": 2.41, "magnetic_order": "antiferromagnetic"}, "notes_on_the_results": {"notes": ["With 2% less and more volume (steps of 0.02 in ln V), and the shape and atoms relaxed, in the same magnetic order, the pressure changes by +4.03 and −3.61 GPa, which is a bulk modulus of 191 GPa. Each 1% of volume changes a by 0.31%, b by 0.51% and c by 0.18%.", "The r²SCAN+U gap changes by +22 meV when squeezed and by −24 meV when stretched, so dE/d ln V is −1.17 eV and dE/dP is 6.1 meV per GPa.", "The least direct gap changes by +21 meV when squeezed and by −23 meV when stretched, so its dE/d ln V is −1.11 eV and its dE/dP is 5.8 meV per GPa.", "The integral of the spin density's size, which is 0.10 μB per atom, changes by −0.84% when squeezed and by +0.88% when stretched, so d ln m/d ln V is 0.43."]}, "run_times": {"this_property": ["r²SCAN+U relaxation in a fixed cell, 7 runs (24 atoms, 128 k-points, spin-polarised): from 32 s (3 steps) to 53 s (4 steps) on 16 vCPUs (AMD EPYC), summing to 5.0 min.", "r²SCAN+U single point with band energies, 3 runs (24 atoms, 128 k-points, bands at 55 k-points, spin-polarised): 26 to 42 s each on 16 vCPUs (AMD EPYC), summing to 99 s.", "Together these used 1.8 vCPU-hours."]}}